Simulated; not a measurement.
{"material": "amorphous In₀.₈Nb₀.₂O₁.₇ on Si", "family": "amorphous insulators on silicon, germanium and other cubic channels", "design": {"channel": "Si", "host": "In", "guest": "Nb", "share": 0.2, "nitrogen": 0}, "what": "one cell of amorphous In₀.₈Nb₀.₂O₁.₇", "formula": "In32Nb8O68", "method": "Quenched from the melt with the learned potential PET-MAD, which also gave the vibrations, and relaxed with its cell in r²SCAN (our DFT code). The gap with vibrations is from one snapshot, so its difference from the gap at rest is noisy. A gap is at Γ. It passes over one filled level for every 20 anions, and up to as many empty ones that are spread over fewer than ten atoms. The optical permittivity is from r²SCAN in VASP.", "check_against_measurements": {"summary": "This method failed its check, against internal photoemission from one group on 12 channels and photoemission from seven groups on silicon. Between channels, a change in the insulator's conduction edge over the channel's valence edge was 0.68 eV off (root mean square), where 0.5 was allowed and predicting no change gives 0.70. A change of insulator was 0.69 eV off for electrons, against 0.64, and 0.87 for holes, against 0.92. Without silica, both were about twice as far off as predicting no change. Against internal photoemission, the conduction edges of insulators other than silica lay 0.5 eV too low on silicon, on average, and 0.5 eV too high on germanium. Barriers for holes were 0.7 eV too high on average, and Al₂O₃'s and HfO₂'s on silicon 0.9 to 2.3 eV too high. Nine of the alloy channels weren't compared, SiGe among them. The channel's gap, which the barrier for electrons subtracts, is unchecked, as are the density, the permittivity and the bonds.", "properties": {}}, "caveats": ["By our own rule, a cell is partly crystallised if its cations' strongest Bragg peak is over half a perfect crystal's. Glassy ones have 0.15 to 0.4 of it, and some lie between.", "The hybrid's gaps of these glasses can miss those of real films by about 2 eV either way. Silica's is 9.9 eV against a measured 8.9 (Afanas'ev and Stesmans, 2000)."], "quench_ps": 14.1, "partly_crystallised": false, "density_g_cm3": 6.045, "optical_permittivity_zz": 4.194, "gap_ev": {"r2scan": 2.083, "hse06": 3.082, "dielectric_dependent_pbe0": 3.711, "dielectric_dependent_pbe0_with_vibrations": 3.58}, "cations": {"In": {"anions_around": 5.594, "median_bond_angstrom": 2.166}, "Nb": {"anions_around": 5.5, "median_bond_angstrom": 1.958}}, "largest_force_left_ev_angstrom": 0.06, "structure_from_learned_potential": {"lattice_angstrom": [[11.499, 0.0, 0.0], [0.0, 11.499, 0.0], [0.0, 0.0, 11.499]], "sites_fractional": [["In", 0.3484, 0.054, 0.8574], ["O", 0.9971, 0.2837, 0.1204], ["O", 0.7319, 0.8714, 0.7017], ["In", 0.2887, 0.6065, 0.1467], ["Nb", 0.0699, 0.1628, 0.0145], ["O", 0.5237, 0.8483, 0.0162], ["O", 0.1722, 0.3106, 0.9973], ["Nb", 0.3967, 0.3793, 0.3181], ["O", 0.1296, 0.1507, 0.6619], ["O", 0.5937, 0.6821, 0.5392], ["O", 0.1628, 0.5482, 0.0117], ["O", 0.8964, 0.474, 0.4705], ["O", 0.278, 0.6536, 0.7453], ["O", 0.8106, 0.113, 0.2222], ["In", 0.4516, 0.1018, 0.4458], ["In", 0.7346, 0.0172, 0.369], ["Nb", 0.1379, 0.2728, 0.7714], ["O", 0.788, 0.6143, 0.6407], ["In", 0.1943, 0.1158, 0.3123], ["In", 0.7912, 0.5439, 0.2037], ["O", 0.3236, 0.4519, 0.4389], ["In", 0.7844, 0.6829, 0.4634], ["In", 0.9215, 0.2397, 0.2906], ["Nb", 0.5786, 0.8098, 0.1591], ["O", 0.9316, 0.7599, 0.5498], ["O", 0.7055, 0.4688, 0.0589], ["O", 0.3092, 0.2265, 0.792], ["In", 0.7212, 0.3898, 0.4315], ["O", 0.1381, 0.0919, 0.1426], ["O", 0.3372, 0.2259, 0.3372], ["O", 0.8123, 0.4327, 0.8262], ["O", 0.8999, 0.9425, 0.3845], ["In", 0.8946, 0.4643, 0.6658], ["In", 0.6521, 0.2335, 0.1969], ["O", 0.9613, 0.0044, 0.6053], ["Nb", 0.0837, 0.4332, 0.1233], ["O", 0.4926, 0.2133, 0.583], ["O", 0.6874, 0.5652, 0.361], ["O", 0.9341, 0.8346, 0.1034], ["In", 0.4557, 0.3124, 0.7383], ["In", 0.7569, 0.5706, 0.9222], ["O", 0.5431, 0.3667, 0.3801], ["In", 0.8409, 0.9998, 0.7914], ["In", 0.8114, 0.2681, 0.8884], ["In", 0.9634, 0.1827, 0.565], ["Nb", 0.605, 0.8719, 0.5815], ["O", 0.8098, 0.2184, 0.4665], ["In", 0.3505, 0.2984, 0.0335], ["O", 0.9131, 0.6474, 0.3184], ["O", 0.7264, 0.978, 0.9336], ["In", 0.5318, 0.4957, 0.0784], ["In", 0.3345, 0.8207, 0.6443], ["In", 0.6175, 0.5505, 0.6645], ["O", 0.9848, 0.5972, 0.7665], ["In", 0.8826, 0.7443, 0.7391], ["O", 0.9768, 0.8857, 0.8074], ["O", 0.4945, 0.3305, 0.1555], ["O", 0.0172, 0.3356, 0.6452], ["O", 0.8274, 0.1664, 0.7291], ["O", 0.778, 0.7406, 0.892], ["O", 0.9246, 0.096, 0.9764], ["O", 0.1635, 0.8808, 0.5779], ["O", 0.4198, 0.1346, 0.0035], ["O", 0.202, 0.4271, 0.7414], ["O", 0.0442, 0.157, 0.3963], ["O", 0.1193, 0.5704, 0.5058], ["O", 0.107, 0.8393, 0.3618], ["O", 0.6147, 0.2446, 0.7977], ["O", 0.442, 0.4853, 0.6747], ["O", 0.5886, 0.1195, 0.3259], ["In", 0.2819, 0.5427, 0.588], ["O", 0.0474, 0.3898, 0.3005], ["O", 0.6632, 0.0301, 0.5478], ["Nb", 0.0266, 0.5319, 0.3852], ["Nb", 0.0078, 0.8887, 0.4888], ["O", 0.6989, 0.3918, 0.6092], ["O", 0.0046, 0.2758, 0.869], ["O", 0.6617, 0.6742, 0.1456], ["O", 0.3136, 0.0009, 0.3716], ["O", 0.6873, 0.9217, 0.1956], ["O", 0.1157, 0.5822, 0.2367], ["O", 0.4561, 0.9311, 0.5388], ["O", 0.4404, 0.548, 0.2494], ["O", 0.419, 0.6245, 0.0222], ["O", 0.6879, 0.8401, 0.4365], ["O", 0.5098, 0.7905, 0.7092], ["In", 0.1388, 0.5708, 0.8384], ["In", 0.0543, 0.7654, 0.2024], ["O", 0.9453, 0.5092, 0.0971], ["O", 0.7794, 0.358, 0.2615], ["O", 0.7039, 0.2133, 0.0241], ["O", 0.1549, 0.1005, 0.8855], ["In", 0.4153, 0.5786, 0.846], ["O", 0.4714, 0.792, 0.2857], ["In", 0.5079, 0.6411, 0.3889], ["In", 0.6725, 0.1984, 0.6246], ["In", 0.8335, 0.978, 0.0907], ["In", 0.6145, 0.8354, 0.8572], ["O", 0.44, 0.4086, 0.919], ["O", 0.2711, 0.4104, 0.1767], ["O", 0.2715, 0.9122, 0.7879], ["O", 0.5939, 0.6009, 0.8373], ["In", 0.5902, 0.1135, 0.9293], ["O", 0.2399, 0.7734, 0.1865], ["O", 0.3463, 0.7025, 0.4895], ["In", 0.2928, 0.8247, 0.3552], ["In", 0.1136, 0.9758, 0.73], ["O", 0.5183, 0.0008, 0.8116]]}, "structure_after_r2scan": {"lattice_angstrom": [[11.529, 0.341, -0.029], [0.341, 11.541, 0.019], [-0.029, 0.019, 11.376]], "sites_fractional": [["In", 0.3524, 0.0434, 0.8639], ["O", 0.9581, 0.3033, 0.0749], ["O", 0.728, 0.8713, 0.7053], ["In", 0.2891, 0.6035, 0.1368], ["Nb", 0.0757, 0.1598, 0.0153], ["O", 0.529, 0.8583, 0.0271], ["O", 0.1669, 0.2985, 0.0426], ["Nb", 0.4114, 0.3848, 0.2995], ["O", 0.1387, 0.1247, 0.6599], ["O", 0.5872, 0.6938, 0.5402], ["O", 0.155, 0.5349, 0.997], ["O", 0.9024, 0.466, 0.4678], ["O", 0.2665, 0.6583, 0.7302], ["O", 0.8093, 0.1161, 0.229], ["In", 0.4584, 0.1046, 0.4538], ["In", 0.7336, 0.0244, 0.3802], ["Nb", 0.1469, 0.2668, 0.7331], ["O", 0.7869, 0.6138, 0.6429], ["In", 0.1934, 0.1436, 0.3323], ["In", 0.7778, 0.535, 0.2092], ["O", 0.3892, 0.4859, 0.4292], ["In", 0.7828, 0.6806, 0.4647], ["In", 0.9362, 0.2318, 0.2579], ["Nb", 0.5895, 0.8168, 0.1702], ["O", 0.9314, 0.7552, 0.5519], ["O", 0.6979, 0.4595, 0.0645], ["O", 0.3032, 0.2186, 0.7964], ["In", 0.726, 0.3818, 0.4352], ["O", 0.096, 0.1201, 0.1766], ["O", 0.3329, 0.2505, 0.3497], ["O", 0.8353, 0.4206, 0.8393], ["O", 0.905, 0.9613, 0.4019], ["In", 0.8899, 0.4549, 0.6679], ["In", 0.65, 0.2378, 0.2058], ["O", 0.9552, 0.9998, 0.6254], ["Nb", 0.0637, 0.4426, 0.1026], ["O", 0.4808, 0.2305, 0.5834], ["O", 0.683, 0.5602, 0.3721], ["O", 0.9589, 0.866, 0.1], ["In", 0.434, 0.3302, 0.7414], ["In", 0.7725, 0.5598, 0.9369], ["O", 0.567, 0.3433, 0.3482], ["In", 0.8427, 0.9979, 0.7909], ["In", 0.8265, 0.2659, 0.9207], ["In", 0.9447, 0.1703, 0.5663], ["Nb", 0.6029, 0.8689, 0.5881], ["O", 0.7814, 0.2031, 0.4844], ["In", 0.3462, 0.2988, 0.0287], ["O", 0.9058, 0.6433, 0.3193], ["O", 0.7301, 0.98, 0.9355], ["In", 0.5246, 0.4918, 0.0395], ["In", 0.3319, 0.8212, 0.6387], ["In", 0.6197, 0.5562, 0.671], ["O", 0.9918, 0.5816, 0.7561], ["In", 0.8862, 0.7346, 0.743], ["O", 0.9757, 0.8703, 0.8174], ["O", 0.4926, 0.3308, 0.1392], ["O", 0.013, 0.3224, 0.6302], ["O", 0.819, 0.1707, 0.7453], ["O", 0.7752, 0.7281, 0.8898], ["O", 0.928, 0.104, 0.9695], ["O", 0.1561, 0.8786, 0.5894], ["O", 0.4202, 0.1323, 0.0052], ["O", 0.2174, 0.4197, 0.6998], ["O", 0.0355, 0.1801, 0.4069], ["O", 0.1339, 0.5505, 0.4766], ["O", 0.1068, 0.8331, 0.3697], ["O", 0.5921, 0.2548, 0.8028], ["O", 0.4467, 0.5035, 0.6735], ["O", 0.5785, 0.1064, 0.3168], ["In", 0.291, 0.5499, 0.5712], ["O", 0.0466, 0.3843, 0.2716], ["O", 0.6374, 0.0336, 0.5511], ["Nb", 0.0225, 0.5194, 0.3729], ["Nb", 0.009, 0.8814, 0.499], ["O", 0.7047, 0.3967, 0.6149], ["O", 0.0511, 0.2661, 0.8594], ["O", 0.6769, 0.6823, 0.1467], ["O", 0.3124, 0.0137, 0.3747], ["O", 0.7005, 0.9199, 0.2059], ["O", 0.0993, 0.5803, 0.2182], ["O", 0.4497, 0.9295, 0.5531], ["O", 0.4567, 0.5503, 0.2264], ["O", 0.4077, 0.6374, 0.0059], ["O", 0.6958, 0.847, 0.4478], ["O", 0.5068, 0.769, 0.7358], ["In", 0.1533, 0.5525, 0.818], ["In", 0.0495, 0.7647, 0.2077], ["O", 0.923, 0.5288, 0.0761], ["O", 0.7925, 0.3551, 0.2661], ["O", 0.7011, 0.2042, 0.0324], ["O", 0.1673, 0.0604, 0.9226], ["In", 0.4242, 0.626, 0.828], ["O", 0.477, 0.7967, 0.2916], ["In", 0.5007, 0.6337, 0.3874], ["In", 0.6607, 0.204, 0.6374], ["In", 0.8302, 0.9899, 0.093], ["In", 0.6213, 0.8422, 0.8682], ["O", 0.4036, 0.4193, 0.9093], ["O", 0.2846, 0.4225, 0.1782], ["O", 0.2818, 0.903, 0.7921], ["O", 0.5995, 0.5625, 0.8563], ["In", 0.5887, 0.1204, 0.9269], ["O", 0.235, 0.7672, 0.1873], ["O", 0.3403, 0.7139, 0.4836], ["In", 0.2939, 0.8377, 0.3449], ["In", 0.1126, 0.9615, 0.7529], ["O", 0.5238, 0.0004, 0.8099]]}, "run_times": ["r²SCAN and HSE06 on the channel's crystal in our DFT code (8 atoms): 26 s on 16 vCPUs (Intel Xeon).", "melt, quench and vibrations of the glass with PET-MAD, 6 runs (108 atoms): 2,076 to 2,560 s each on 4 vCPUs (AMD EPYC).", "r²SCAN relaxation of the glass in our DFT code, 6 runs (108 atoms): 312 to 765 s each on 16 vCPUs (AMD EPYC, Intel Xeon).", "levels of the glass in our DFT code, once with HSE06 and twice with dielectric-dependent PBE0, 6 runs (108 atoms): 258 to 495 s each on 16 vCPUs (AMD EPYC).", "melt and quench of the insulator on the channel with PET-MAD, 10 runs (228 atoms): 718 to 1,462 s each on 16 vCPUs (AMD EPYC, Intel Xeon).", "r²SCAN relaxation of the stack in our DFT code, 10 runs (228 atoms): 144 to 581 s each on 16 vCPUs (AMD EPYC, Intel Xeon)."]}